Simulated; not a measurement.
{"formula": "NaCo2F6", "space_group": "C2/m", "property": "refractive index and optical absorption", "method": {"name": "r²SCAN+U by independent particles, moved to HSE06's gap, without excitons, local fields, phonons or spin–orbit coupling", "program": "dft", "known_error": "We have no test on magnets, and in our tests on 54 other crystals with direct gaps over 1.2 eV, it missed the refractive index measured below the gap by 3% on average."}, "notes": ["In a magnet one shift for all transitions is crude, and those within an ion's own shell, which colour many such crystals, are missing.", "HSE06 can hold up moments and open a false gap in a compound that is really a metal, as many with one d electron or a mixed valence are.", "The onsets share the error of HSE06's gap. In our tests on 44 magnetic insulators of 3d metals, HSE06 missed the measured gap, mostly an edge of absorption, by 0.7 eV on average, and was usually too wide.", "Coordinates of k are in the reciprocal axes of the conventional cell.", "The remaining notes are on the crystal's structure and ground state.", "In our tests on five chlorides and bromides, the gap in r²SCAN with a U was up to 1.5 eV too narrow. We have tested no fluoride, whose gap may be several eV too narrow.", "r²SCAN+U can choose the wrong magnetic order, or give one to a crystal that really has none.", "With a U, an order of the d orbitals can distort a crystal far more than it really does."], "caution": "Some of these results are doubtful; see the notes after them.", "structure": {"cell": {"a": 5.238, "b": 9.087, "c": 4.782, "beta": 90.18}, "sites": [["Na", "2a", 0, 0, 0], ["Co", "4h", 0, 0.3314, 0.5], ["F", "4i", 0.3651, 0, 0.2879], ["F", "8j", 0.1794, 0.1823, 0.723]], "relaxed_in": "r²SCAN+U (U = 2.3 eV on Co)", "starting_structure": "a calculated one from the Alexandria database"}, "values": {"refractive_index_at_long_wavelengths": 2.46, "electronic_permittivity": 7.67, "refractive_index_at_589_nm": 1.44, "refractive_index_at_589_nm_by_polarisation": {"along b": 1.18, "at 16° from c": 1.53, "at 16° from a": 1.61}, "birefringence_at_long_wavelengths": 2.731, "birefringence_at_589_nm": 0.425, "abbe_number": null, "onset_of_direct_absorption_at_1_per_μm_eV": 0.46, "onset_above_band_gap_eV": 0.03, "onset_of_direct_absorption_at_10_per_μm_eV": 0.49, "direct_absorption_at_589_nm_per_μm": 0.044, "efficiency_of_an_ideal_solar_cell_0.5_μm_thick_by_direct_absorption_percent": 1.8}, "ground_state": {"method": "r²SCAN+U", "program": "dft", "energy_above_hull_meV_per_atom": 45, "magnetic_order": "ferromagnetic", "kind_of_order_is_decided_in_this_method": false}, "notes_on_the_results": {"notes": ["Every transition is moved up by 0.19 eV, which makes the least direct gap 0.46 eV, as in HSE06. The band gap in HSE06 is 0.43 eV, and without phonons nothing is absorbed between the two.", "The transition across r²SCAN+U's least direct gap, at the zone-boundary point k = (0, 1, 0.5), is weak: its Kane energy 2|p|²/m is 0.03 eV, as a mean over polarisations. No transition at that point up to 3.0 eV higher has a mean Kane energy of 1 eV. But absorption is strong just above that gap, so the transition across the least direct gap doesn't describe the edge.", "Some polarisation reaches 1 per μm at 0.46 eV, and each has done so by 2.55 eV. But they don't all reach it at once until 3.29 eV.", "Up to 7 eV, the mean ε₂, smoothed by 0.1 eV, has peaks of 16 at 0.5 eV, 0.82 at 3.6 eV and 0.55 at 5.6 eV.", "Light of 589 nm lies above the direct gap, so the index there is the real part of a complex one, which we haven't tested and which can change fast with the wavelength. The mean index rises by 0.1784 from 656 to 486 nm, for an Abbe number of 2.5, which doesn't count, since the crystal absorbs at or near those wavelengths.", "The mean indices, the absorption, its onsets and the efficiency are from n and k averaged over the three principal polarisations, whose permittivities are the eigenvalues of the complex tensor. The electronic permittivity is the mean of those eigenvalues in the static limit, and so needn't be the mean index squared. At 589 nm the three polarisations have indices of 1.18, 1.53 and 1.61, and coefficients 4πk/λ of 0.12, under 0.01 and 0.01 per μm. The onsets that are given for single polarisations are for linear ones, which needn't be these. Where the polarisations differ much, a real film or powder can be far from their mean, depending on its grains' size and orientation.", "Sunlight (AM1.5G) offers 66.8 mA/cm² above the band gap of 0.43 eV, of which a film 500 nm thick on a mirror, with no reflection at its front, absorbs 14.0. With only the radiative loss of a perfect absorber with that gap, a film's efficiency would be 1.8%.", "At photon energies where a polarisation has a negative ε₁ and an ε₂ under 0.05, it reflects light and hardly absorbs it, so its k counts as zero in the absorption, the onsets and the efficiency. That holds for a uniform film, and for these smeared lines, which have no far tails. Lines with tails could absorb much of that light, and so could a film of very fine grains, unless all three ε₁ are negative. Counting that k would raise the efficiency from 1.8 to 6.5%.", "Where absorption is strong near so narrow a direct gap, a small error in that gap changes the index greatly, even at long wavelengths. So the index, the permittivity and any birefringence may be far off.", "The remaining notes are on the crystal's structure and ground state.", "The crystal's structure is within 0.1 Å of space group P-31m.", "The crystal's relaxation began in space group P-31m with 9 atoms in the primitive cell, and didn't keep that symmetry.", "Another structure of this formula, one built by analogy with a form of CaCo₂F₆, in space group P312, lies 16 meV per atom below the crystal.", "The magnetic order is undecided, since the lowest states are too close to rank with confidence."]}, "run_times": {"this_property": ["HSE06 single point with band energies, 3 runs (9 atoms, 64 k-points, spin-polarised): from 32 s (bands at 3 k-points) to 51 s (bands at 5 k-points) on 16 vCPUs (Intel Xeon), summing to 2.1 min.", "PBEsol+U single point, 2 runs (9 atoms, 3×3×3 k-mesh, spin-polarised): 8 to 9 s each on 4 vCPUs (Intel Xeon).", "PBEsol+U search for the lowest filling of the orbitals (9 atoms, 3×3×3 k-mesh, spin-polarised, light settings): 44 s on 4 vCPUs (Intel Xeon).", "r²SCAN+U single point with independent-particle optics (9 atoms, 320 k-points, 80-point k-mesh for the optics, 82 bands, k·p interpolation between the k-points, spin-polarised): 41 s on 16 vCPUs (Intel Xeon).", "r²SCAN+U single point with independent-particle optics (9 atoms, 320 k-points, 1 k-point for the optics, 21 empty bands, spin-polarised): 31 s on 16 vCPUs (Intel Xeon).", "Together these used 56 vCPU-minutes."]}}